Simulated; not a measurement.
{"material": "amorphous Hf₀.₆Ta₀.₄O₁.₆N₀.₄ on 4H-SiC", "family": "amorphous insulators on GaN and silicon carbide", "design": {"channel": "4H-SiC", "host": "Hf", "guest": "Ta", "share": 0.4, "nitrogen": 0.2}, "what": "one periodic stack of amorphous Hf₀.₆Ta₀.₄O₁.₆N₀.₄ and 4H-SiC(0001), with two interfaces", "formula": "Hf19Ta13C120H24N15O60Si120", "method": "Quenched from the melt with the learned potential PET-MAD, and partly relaxed in r²SCAN with the channel's inner planes held. The barriers use this stack's line-up, HSE06 edges for the channel, and dielectric-dependent PBE0 edges for the vibrating glass. The channel is two mirrored halves, whose backs are capped with hydrogen and face each other across a gap.", "check_against_measurements": {"summary": "Barriers for holes were compared with 18 photoemission values from three groups, mostly of simple oxides on GaN. A change of insulator within one group's values was 0.63 eV off, against 1.03 eV for predicting no change, but among the metal oxides alone it was hardly better than predicting no change. Barriers for electrons failed the same check (1.6 eV off, no better than no change), and oxynitrides, the interface's own dipole and the other properties are unchecked.", "properties": {"barrier for holes": {"bar": "missed, with an error in a change of 0.63 eV, where 0.5 was allowed and predicting no change gives 1.03", "least_change_taken_as_resolved": "0.65 eV"}}, "failed": {"barrier for electrons": "an error in a change of 1.63 eV, against a bar of 0.50 and 1.60 for predicting no change"}}, "known_limit": "Against 12 measured cases on GaN and SiC, ten of this method's conduction edges were within about 0.8 eV, as often high as low. MgO's was about 3 eV too low, and that of an oxide of Al and Ti 1.5 eV too high. So a change in the barrier for electrons between insulators was no better than predicting none.", "caveats": ["By our own rule, a cell is partly crystallised if its cations' strongest Bragg peak is over half a perfect crystal's. Glassy ones have 0.15 to 0.4 of it, and some lie between.", "The hybrid's gaps of these glasses can miss those of real films by about 2 eV either way. Silica's is 9.9 eV against a measured 8.9 (Afanas'ev and Stesmans, 2000), and MgO's barriers on GaN are 2.3 eV for holes and 0.1 for electrons, against a measured 1.2 and 2.8 (Supardan and colleagues, 2019)."], "against_photoemission": "This very pair wasn't compared. In the check's HfO₂ on 4H-SiC, the insulator's conduction edge over the channel's valence edge is 0.23 eV above one group's measured value, and the barrier for holes is 0.57 eV above one group's measured value. Nitrogen moves the valence edge, and this design may miss by another amount.", "quench_ps": 13.8, "partly_crystallised": false, "strongest_bragg_peak_of_the_cations": 0.296, "barriers_ev": {"electrons": 0.19, "holes": 1.094}, "r2scan_gap_at_one_k_point_ev": 1.758, "largest_force_left_ev_angstrom": 0.123, "structure_from_learned_potential": {"lattice_angstrom": [[9.228, 5.328, 0.0], [-9.228, 5.328, 0.0], [0.0, 0.0, 43.511]], "sites_fractional": [["Si", 0.9979, 0.5049, 0.629], ["Si", 0.1636, 0.8417, 0.6309], ["Si", 0.9968, 0.0015, 0.6288], ["Si", 0.1676, 0.3406, 0.6295], ["Si", 0.3286, 0.672, 0.6279], ["Si", 0.3291, 0.1726, 0.6308], ["Si", 0.4971, 0.5049, 0.6293], ["Si", 0.6651, 0.836, 0.6325], ["Si", 0.4946, 0.9988, 0.6299], ["Si", 0.665, 0.3326, 0.6302], ["Si", 0.8318, 0.6693, 0.6284], ["Si", 0.8304, 0.1674, 0.6301], ["C", 0.1625, 0.6727, 0.6149], ["C", 0.3311, 0.0057, 0.616], ["C", 0.1634, 0.1713, 0.6155], ["C", 0.3313, 0.5049, 0.6146], ["C", 0.499, 0.8348, 0.6156], ["C", 0.4986, 0.3367, 0.6164], ["C", 0.6646, 0.67, 0.616], ["C", 0.8303, 0.0014, 0.6158], ["C", 0.6634, 0.1656, 0.6157], ["C", 0.8303, 0.5006, 0.6151], ["C", 0.9978, 0.8366, 0.6145], ["C", 0.9985, 0.3365, 0.6161], ["Si", 0.1658, 0.6681, 0.5718], ["Si", 0.3329, 0.001, 0.5724], ["Si", 0.1662, 0.1675, 0.572], ["Si", 0.333, 0.5007, 0.5715], ["Si", 0.5005, 0.8337, 0.5722], ["Si", 0.4999, 0.3336, 0.5724], ["Si", 0.6662, 0.6676, 0.5723], ["Si", 0.8323, 0.9998, 0.5723], ["Si", 0.6659, 0.166, 0.5722], ["Si", 0.8328, 0.4999, 0.5718], ["Si", 1.0, 0.8339, 0.5717], ["Si", 0.9998, 0.3336, 0.5721], ["C", 0.1667, 0.5, 0.5576], ["C", 0.3333, 0.8333, 0.5576], ["C", 0.1667, 1.0, 0.5576], ["C", 0.3333, 0.3333, 0.5576], ["C", 0.5, 0.6667, 0.5576], ["C", 0.5, 0.1667, 0.5576], ["C", 0.6667, 0.5, 0.5576], ["C", 0.8333, 0.8333, 0.5576], ["C", 0.6667, 1.0, 0.5576], ["C", 0.8333, 0.3333, 0.5576], ["C", 0.0, 0.6667, 0.5576], ["C", 0.0, 0.1667, 0.5576], ["Si", 0.1667, 0.5, 0.5141], ["Si", 0.3333, 0.8333, 0.5141], ["Si", 0.1667, 1.0, 0.5141], ["Si", 0.3333, 0.3333, 0.5141], ["Si", 0.5, 0.6667, 0.5141], ["Si", 0.5, 0.1667, 0.5141], ["Si", 0.6667, 0.5, 0.5141], ["Si", 0.8333, 0.8333, 0.5141], ["Si", 0.6667, 1.0, 0.5141], ["Si", 0.8333, 0.3333, 0.5141], ["Si", 0.0, 0.6667, 0.5141], ["Si", 0.0, 0.1667, 0.5141], ["C", 0.1667, 0.6667, 0.4996], ["C", 0.3333, 0.0, 0.4996], ["C", 0.1667, 0.1667, 0.4996], ["C", 0.3333, 0.5, 0.4996], ["C", 0.5, 0.8333, 0.4996], ["C", 0.5, 0.3333, 0.4996], ["C", 0.6667, 0.6667, 0.4996], ["C", 0.8333, 0.0, 0.4996], ["C", 0.6667, 0.1667, 0.4996], ["C", 0.8333, 0.5, 0.4996], ["C", 0.0, 0.8333, 0.4996], ["C", 0.0, 0.3333, 0.4996], ["Si", 0.1667, 0.6667, 0.4562], ["Si", 0.3333, 0.0, 0.4562], ["Si", 0.1667, 0.1667, 0.4562], ["Si", 0.3333, 0.5, 0.4562], ["Si", 0.5, 0.8333, 0.4562], ["Si", 0.5, 0.3333, 0.4562], ["Si", 0.6667, 0.6667, 0.4562], ["Si", 0.8333, 0.0, 0.4562], ["Si", 0.6667, 0.1667, 0.4562], ["Si", 0.8333, 0.5, 0.4562], ["Si", 0.0, 0.8333, 0.4562], ["Si", 0.0, 0.3333, 0.4562], ["C", 1.0, 0.5, 0.4419], ["C", 0.1667, 0.8333, 0.4419], ["C", 0.0, 0.0, 0.4419], ["C", 0.1667, 0.3333, 0.4419], ["C", 0.3333, 0.6667, 0.4419], ["C", 0.3333, 0.1667, 0.4419], ["C", 0.5, 0.5, 0.4419], ["C", 0.6667, 0.8333, 0.4419], ["C", 0.5, 1.0, 0.4419], ["C", 0.6667, 0.3333, 0.4419], ["C", 0.8333, 0.6667, 0.4419], ["C", 0.8333, 0.1667, 0.4419], ["Si", 1.0, 0.5, 0.3984], ["Si", 0.1667, 0.8333, 0.3984], ["Si", 0.0, 0.0, 0.3984], ["Si", 0.1667, 0.3333, 0.3984], ["Si", 0.3333, 0.6667, 0.3984], ["Si", 0.3333, 0.1667, 0.3984], ["Si", 0.5, 0.5, 0.3984], ["Si", 0.6667, 0.8333, 0.3984], ["Si", 0.5, 1.0, 0.3984], ["Si", 0.6667, 0.3333, 0.3984], ["Si", 0.8333, 0.6667, 0.3984], ["Si", 0.8333, 0.1667, 0.3984], ["C", 0.1667, 0.6667, 0.3839], ["C", 0.3333, 0.0, 0.3839], ["C", 0.1667, 0.1667, 0.3839], ["C", 0.3333, 0.5, 0.3839], ["C", 0.5, 0.8333, 0.3839], ["C", 0.5, 0.3333, 0.3839], ["C", 0.6667, 0.6667, 0.3839], ["C", 0.8333, 0.0, 0.3839], ["C", 0.6667, 0.1667, 0.3839], ["C", 0.8333, 0.5, 0.3839], ["C", 0.0, 0.8333, 0.3839], ["C", 0.0, 0.3333, 0.3839], ["H", 0.1667, 0.6667, 0.3593], ["H", 0.3333, 0.0, 0.3593], ["H", 0.1667, 0.1667, 0.3593], ["H", 0.3333, 0.5, 0.3593], ["H", 0.5, 0.8333, 0.3593], ["H", 0.5, 0.3333, 0.3593], ["H", 0.6667, 0.6667, 0.3593], ["H", 0.8333, 0.0, 0.3593], ["H", 0.6667, 0.1667, 0.3593], ["H", 0.8333, 0.5, 0.3593], ["H", 0.0, 0.8333, 0.3593], ["H", 0.0, 0.3333, 0.3593], ["Si", 0.0084, 0.5031, 0.0009], ["Si", 0.1686, 0.8367, 0.9992], ["Si", 0.0024, 0.0012, 0.9992], ["Si", 0.1654, 0.3314, 0.9997], ["Si", 0.3378, 0.6724, 0.0013], ["Si", 0.3381, 0.1722, 0.9978], ["Si", 0.4963, 0.5007, 0.9986], ["Si", 0.6659, 0.8386, 0.9986], ["Si", 0.5006, 0.004, 0.0009], ["Si", 0.6715, 0.3372, 0.0016], ["Si", 0.835, 0.6666, 0.998], ["Si", 0.8362, 0.168, 0.9998], ["C", 0.1708, 0.6721, 0.0148], ["C", 0.3342, 0.004, 0.014], ["C", 0.1692, 0.1669, 0.0139], ["C", 0.3318, 0.501, 0.0142], ["C", 0.5026, 0.8383, 0.015], ["C", 0.5028, 0.3373, 0.0138], ["C", 0.6667, 0.6687, 0.0117], ["C", 0.8354, 0.0005, 0.0137], ["C", 0.6691, 0.1687, 0.0145], ["C", 0.8382, 0.5033, 0.0144], ["C", 0.9999, 0.8337, 0.0133], ["C", 0.0015, 0.3336, 0.0148], ["Si", 0.1674, 0.6679, 0.058], ["Si", 0.3332, 0.0008, 0.0576], ["Si", 0.1672, 0.1664, 0.0575], ["Si", 0.3329, 0.4998, 0.0577], ["Si", 0.5006, 0.8343, 0.0581], ["Si", 0.5, 0.3339, 0.0575], ["Si", 0.6667, 0.667, 0.0568], ["Si", 0.8338, 0.9998, 0.0575], ["Si", 0.6672, 0.1669, 0.058], ["Si", 0.8343, 0.5009, 0.0578], ["Si", 0.9998, 0.8333, 0.0573], ["Si", 0.0003, 0.3332, 0.058], ["C", 0.1667, 0.5, 0.0722], ["C", 0.3333, 0.8333, 0.0722], ["C", 0.1667, 1.0, 0.0722], ["C", 0.3333, 0.3333, 0.0722], ["C", 0.5, 0.6667, 0.0722], ["C", 0.5, 0.1667, 0.0722], ["C", 0.6667, 0.5, 0.0722], ["C", 0.8333, 0.8333, 0.0722], ["C", 0.6667, 1.0, 0.0722], ["C", 0.8333, 0.3333, 0.0722], ["C", 0.0, 0.6667, 0.0722], ["C", 0.0, 0.1667, 0.0722], ["Si", 0.1667, 0.5, 0.1157], ["Si", 0.3333, 0.8333, 0.1157], ["Si", 0.1667, 1.0, 0.1157], ["Si", 0.3333, 0.3333, 0.1157], ["Si", 0.5, 0.6667, 0.1157], ["Si", 0.5, 0.1667, 0.1157], ["Si", 0.6667, 0.5, 0.1157], ["Si", 0.8333, 0.8333, 0.1157], ["Si", 0.6667, 1.0, 0.1157], ["Si", 0.8333, 0.3333, 0.1157], ["Si", 0.0, 0.6667, 0.1157], ["Si", 0.0, 0.1667, 0.1157], ["C", 0.1667, 0.6667, 0.1302], ["C", 0.3333, 0.0, 0.1302], ["C", 0.1667, 0.1667, 0.1302], ["C", 0.3333, 0.5, 0.1302], ["C", 0.5, 0.8333, 0.1302], ["C", 0.5, 0.3333, 0.1302], ["C", 0.6667, 0.6667, 0.1302], ["C", 0.8333, 0.0, 0.1302], ["C", 0.6667, 0.1667, 0.1302], ["C", 0.8333, 0.5, 0.1302], ["C", 0.0, 0.8333, 0.1302], ["C", 0.0, 0.3333, 0.1302], ["Si", 0.1667, 0.6667, 0.1736], ["Si", 0.3333, 0.0, 0.1736], ["Si", 0.1667, 0.1667, 0.1736], ["Si", 0.3333, 0.5, 0.1736], ["Si", 0.5, 0.8333, 0.1736], ["Si", 0.5, 0.3333, 0.1736], ["Si", 0.6667, 0.6667, 0.1736], ["Si", 0.8333, 0.0, 0.1736], ["Si", 0.6667, 0.1667, 0.1736], ["Si", 0.8333, 0.5, 0.1736], ["Si", 0.0, 0.8333, 0.1736], ["Si", 0.0, 0.3333, 0.1736], ["C", 1.0, 0.5, 0.1879], ["C", 0.1667, 0.8333, 0.1879], ["C", 0.0, 0.0, 0.1879], ["C", 0.1667, 0.3333, 0.1879], ["C", 0.3333, 0.6667, 0.1879], ["C", 0.3333, 0.1667, 0.1879], ["C", 0.5, 0.5, 0.1879], ["C", 0.6667, 0.8333, 0.1879], ["C", 0.5, 1.0, 0.1879], ["C", 0.6667, 0.3333, 0.1879], ["C", 0.8333, 0.6667, 0.1879], ["C", 0.8333, 0.1667, 0.1879], ["Si", 1.0, 0.5, 0.2315], ["Si", 0.1667, 0.8333, 0.2315], ["Si", 0.0, 0.0, 0.2315], ["Si", 0.1667, 0.3333, 0.2315], ["Si", 0.3333, 0.6667, 0.2315], ["Si", 0.3333, 0.1667, 0.2315], ["Si", 0.5, 0.5, 0.2315], ["Si", 0.6667, 0.8333, 0.2315], ["Si", 0.5, 1.0, 0.2315], ["Si", 0.6667, 0.3333, 0.2315], ["Si", 0.8333, 0.6667, 0.2315], ["Si", 0.8333, 0.1667, 0.2315], ["C", 0.1667, 0.6667, 0.246], ["C", 0.3333, 0.0, 0.246], ["C", 0.1667, 0.1667, 0.246], ["C", 0.3333, 0.5, 0.246], ["C", 0.5, 0.8333, 0.246], ["C", 0.5, 0.3333, 0.246], ["C", 0.6667, 0.6667, 0.246], ["C", 0.8333, 0.0, 0.246], ["C", 0.6667, 0.1667, 0.246], ["C", 0.8333, 0.5, 0.246], ["C", 0.0, 0.8333, 0.246], ["C", 0.0, 0.3333, 0.246], ["H", 0.1667, 0.6667, 0.2706], ["H", 0.3333, 0.0, 0.2706], ["H", 0.1667, 0.1667, 0.2706], ["H", 0.3333, 0.5, 0.2706], ["H", 0.5, 0.8333, 0.2706], ["H", 0.5, 0.3333, 0.2706], ["H", 0.6667, 0.6667, 0.2706], ["H", 0.8333, 0.0, 0.2706], ["H", 0.6667, 0.1667, 0.2706], ["H", 0.8333, 0.5, 0.2706], ["H", 0.0, 0.8333, 0.2706], ["H", 0.0, 0.3333, 0.2706], ["O", 0.3348, 0.7982, 0.9142], ["O", 0.3164, 0.9771, 0.7196], ["O", 0.6496, 0.8527, 0.9613], ["N", 0.62, 0.0587, 0.9095], ["O", 0.3466, 0.7319, 0.7925], ["O", 0.6956, 0.0107, 0.8506], ["O", 0.3489, 0.6891, 0.9636], ["Ta", 0.3167, 0.5855, 0.7661], ["Hf", 0.6424, 0.4352, 0.8682], ["O", 0.6756, 0.3215, 0.6672], ["Ta", 0.7363, 0.1844, 0.8758], ["O", 0.8552, 0.231, 0.781], ["Hf", 0.3977, 0.1193, 0.7605], ["O", 0.0106, 0.0051, 0.9604], ["O", 0.7694, 0.6565, 0.7727], ["N", 0.9089, 0.2809, 0.8427], ["O", 0.1078, 0.4667, 0.7748], ["N", 0.3485, 0.6457, 0.7195], ["O", 0.869, 0.9024, 0.8252], ["O", 0.8431, 0.6707, 0.6657], ["O", 0.7175, 0.3542, 0.9055], ["Hf", 0.0906, 0.9908, 0.8066], ["O", 0.8124, 0.4421, 0.7807], ["Ta", 0.6548, 0.0532, 0.754], ["N", 0.3501, 0.1809, 0.9577], ["O", 0.1592, 0.3151, 0.9621], ["N", 0.5325, 0.9107, 0.7254], ["O", 0.1649, 0.1807, 0.9134], ["Hf", 0.5741, 0.7056, 0.7127], ["O", 0.8216, 0.5061, 0.7168], ["Hf", 0.785, 0.2994, 0.7021], ["N", 0.0558, 0.1541, 0.7906], ["O", 0.3175, 0.2026, 0.7266], ["O", 0.8443, 0.164, 0.9626], ["O", 0.7697, 0.8515, 0.7272], ["O", 0.1875, 0.3689, 0.6681], ["N", 0.2677, 0.136, 0.8319], ["Hf", 0.5335, 0.1835, 0.9325], ["O", 0.3111, 0.675, 0.6656], ["Hf", 0.6907, 0.7611, 0.794], ["Hf", 0.9877, 0.6787, 0.8651], ["N", 0.3084, 0.1837, 0.6701], ["N", 0.6753, 0.8429, 0.672], ["O", 0.5313, 0.6749, 0.7615], ["N", 0.2404, 0.4805, 0.911], ["O", 0.7814, 0.6659, 0.8774], ["O", 0.5728, 0.7722, 0.9001], ["O", 0.2215, 0.3847, 0.7252], ["Ta", 0.357, 0.3547, 0.6981], ["O", 0.4803, 0.5048, 0.6669], ["O", 0.476, 0.9746, 0.6671], ["Hf", 0.0241, 0.2476, 0.7515], ["O", 0.5142, 0.4486, 0.8372], ["O", 0.8381, 0.651, 0.9602], ["O", 0.5051, 0.0401, 0.7857], ["Hf", 0.176, 0.9983, 0.9329], ["O", 0.8687, 0.9864, 0.8987], ["Hf", 0.945, 0.4354, 0.8088], ["Ta", 0.1924, 0.6115, 0.931], ["O", 0.49, 0.3143, 0.7785], ["O", 0.5022, 0.013, 0.9626], ["O", 0.5328, 0.4876, 0.7206], ["O", 0.0083, 0.8399, 0.7195], ["Ta", 0.9748, 0.683, 0.6971], ["N", 0.0306, 0.5803, 0.9024], ["O", 0.4773, 0.3828, 0.9028], ["Ta", 0.3623, 0.843, 0.6998], ["O", 0.624, 0.2224, 0.7356], ["O", 0.1687, 0.8451, 0.9614], ["O", 0.3619, 0.0813, 0.9043], ["N", 0.693, 0.9512, 0.7868], ["O", 0.8276, 0.5048, 0.842], ["Ta", 0.1707, 0.0212, 0.6997], ["O", 0.576, 0.743, 0.8323], ["O", 0.9252, 0.272, 0.9013], ["O", 0.6825, 0.3394, 0.9632], ["Hf", 0.0866, 0.4271, 0.8725], ["N", 0.1552, 0.8547, 0.6702], ["Ta", 0.1673, 0.5101, 0.6972], ["Hf", 0.8645, 0.5043, 0.9377], ["O", 0.1018, 0.8779, 0.8931], ["O", 0.9957, 0.0012, 0.6669], ["Hf", 0.7342, 0.8311, 0.8713], ["O", 0.0453, 0.1006, 0.7178], ["Hf", 0.2756, 0.9938, 0.8632], ["Ta", 0.328, 0.3367, 0.8221], ["O", 0.4668, 0.4873, 0.9612], ["O", 0.0995, 0.8401, 0.8353], ["Hf", 0.6746, 0.4592, 0.7562], ["O", 0.1987, 0.982, 0.7723], ["N", 0.0275, 0.5099, 0.9617], ["O", 0.1461, 0.6785, 0.7122], ["O", 0.0017, 0.5086, 0.6673], ["Hf", 0.8689, 0.1048, 0.8147], ["Ta", 0.5268, 0.8708, 0.9299], ["Hf", 0.5029, 0.8883, 0.8188], ["O", 0.3901, 0.9107, 0.8503], ["Hf", 0.9651, 0.1427, 0.9303], ["O", 0.6074, 0.2309, 0.8562], ["Ta", 0.8444, 0.9995, 0.6973], ["Ta", 0.3302, 0.3655, 0.9301], ["N", 0.8212, 0.1321, 0.7255], ["O", 0.2204, 0.3824, 0.8479], ["O", 0.8329, 0.1662, 0.6682], ["O", 0.3307, 0.4352, 0.7858], ["O", 0.9942, 0.3924, 0.7186], ["O", 0.0936, 0.5757, 0.8421]]}, "structure_after_r2scan": {"lattice_angstrom": [[9.228, 5.328, 0.0], [-9.228, 5.328, 0.0], [0.0, 0.0, 43.511]], "sites_fractional": [["Si", 0.9989, 0.5017, 0.6291], ["Si", 0.1642, 0.8372, 0.6309], ["Si", 0.9976, 0.9983, 0.6288], ["Si", 0.1679, 0.3369, 0.6292], ["Si", 0.3292, 0.6685, 0.6278], ["Si", 0.3295, 0.1684, 0.6309], ["Si", 0.498, 0.5025, 0.63], ["Si", 0.6654, 0.8328, 0.6323], ["Si", 0.4951, 0.9955, 0.6302], ["Si", 0.6661, 0.3297, 0.6309], ["Si", 0.8323, 0.6659, 0.6289], ["Si", 0.831, 0.1643, 0.6301], ["C", 0.1634, 0.6692, 0.6149], ["C", 0.3319, 0.0025, 0.6161], ["C", 0.164, 0.168, 0.6156], ["C", 0.3323, 0.5021, 0.6148], ["C", 0.4993, 0.8322, 0.6156], ["C", 0.4994, 0.3343, 0.617], ["C", 0.6653, 0.6669, 0.6162], ["C", 0.8312, 0.9989, 0.6158], ["C", 0.6637, 0.1629, 0.616], ["C", 0.831, 0.4979, 0.6154], ["C", 0.998, 0.8333, 0.6148], ["C", 0.9988, 0.3336, 0.6162], ["Si", 0.1657, 0.6675, 0.5718], ["Si", 0.333, 0.0005, 0.5725], ["Si", 0.1662, 0.1669, 0.572], ["Si", 0.3333, 0.5004, 0.5716], ["Si", 0.5005, 0.8332, 0.5722], ["Si", 0.5001, 0.3333, 0.5727], ["Si", 0.6663, 0.6669, 0.5724], ["Si", 0.8324, 0.9993, 0.5723], ["Si", 0.6658, 0.1655, 0.5724], ["Si", 0.8328, 0.4994, 0.572], ["Si", 0.9999, 0.8332, 0.5718], ["Si", 0.9998, 0.3331, 0.5721], ["C", 0.1667, 0.5, 0.5576], ["C", 0.3333, 0.8333, 0.5576], ["C", 0.1667, 1.0, 0.5576], ["C", 0.3333, 0.3333, 0.5576], ["C", 0.5, 0.6667, 0.5576], ["C", 0.5, 0.1667, 0.5576], ["C", 0.6667, 0.5, 0.5576], ["C", 0.8333, 0.8333, 0.5576], ["C", 0.6667, 1.0, 0.5576], ["C", 0.8333, 0.3333, 0.5576], ["C", 0.0, 0.6667, 0.5576], ["C", 0.0, 0.1667, 0.5576], ["Si", 0.1667, 0.5, 0.5141], ["Si", 0.3333, 0.8333, 0.5141], ["Si", 0.1667, 1.0, 0.5141], ["Si", 0.3333, 0.3333, 0.5141], ["Si", 0.5, 0.6667, 0.5141], ["Si", 0.5, 0.1667, 0.5141], ["Si", 0.6667, 0.5, 0.5141], ["Si", 0.8333, 0.8333, 0.5141], ["Si", 0.6667, 1.0, 0.5141], ["Si", 0.8333, 0.3333, 0.5141], ["Si", 0.0, 0.6667, 0.5141], ["Si", 0.0, 0.1667, 0.5141], ["C", 0.1667, 0.6667, 0.4996], ["C", 0.3333, 0.0, 0.4996], ["C", 0.1667, 0.1667, 0.4996], ["C", 0.3333, 0.5, 0.4996], ["C", 0.5, 0.8333, 0.4996], ["C", 0.5, 0.3333, 0.4996], ["C", 0.6667, 0.6667, 0.4996], ["C", 0.8333, 0.0, 0.4996], ["C", 0.6667, 0.1667, 0.4996], ["C", 0.8333, 0.5, 0.4996], ["C", 0.0, 0.8333, 0.4996], ["C", 0.0, 0.3333, 0.4996], ["Si", 0.1667, 0.6667, 0.4562], ["Si", 0.3333, 0.0, 0.4562], ["Si", 0.1667, 0.1667, 0.4562], ["Si", 0.3333, 0.5, 0.4562], ["Si", 0.5, 0.8333, 0.4562], ["Si", 0.5, 0.3333, 0.4562], ["Si", 0.6667, 0.6667, 0.4562], ["Si", 0.8333, 0.0, 0.4562], ["Si", 0.6667, 0.1667, 0.4562], ["Si", 0.8333, 0.5, 0.4562], ["Si", 0.0, 0.8333, 0.4562], ["Si", 0.0, 0.3333, 0.4562], ["C", 1.0, 0.5, 0.4419], ["C", 0.1667, 0.8333, 0.4419], ["C", 0.0, 0.0, 0.4419], ["C", 0.1667, 0.3333, 0.4419], ["C", 0.3333, 0.6667, 0.4419], ["C", 0.3333, 0.1667, 0.4419], ["C", 0.5, 0.5, 0.4419], ["C", 0.6667, 0.8333, 0.4419], ["C", 0.5, 1.0, 0.4419], ["C", 0.6667, 0.3333, 0.4419], ["C", 0.8333, 0.6667, 0.4419], ["C", 0.8333, 0.1667, 0.4419], ["Si", 1.0, 0.5, 0.3984], ["Si", 0.1667, 0.8333, 0.3984], ["Si", 0.0, 0.0, 0.3984], ["Si", 0.1667, 0.3333, 0.3984], ["Si", 0.3333, 0.6667, 0.3984], ["Si", 0.3333, 0.1667, 0.3984], ["Si", 0.5, 0.5, 0.3984], ["Si", 0.6667, 0.8333, 0.3984], ["Si", 0.5, 1.0, 0.3984], ["Si", 0.6667, 0.3333, 0.3984], ["Si", 0.8333, 0.6667, 0.3984], ["Si", 0.8333, 0.1667, 0.3984], ["C", 0.1667, 0.6667, 0.3839], ["C", 0.3333, 0.0, 0.3839], ["C", 0.1667, 0.1667, 0.3839], ["C", 0.3333, 0.5, 0.3839], ["C", 0.5, 0.8333, 0.3839], ["C", 0.5, 0.3333, 0.3839], ["C", 0.6667, 0.6667, 0.3839], ["C", 0.8333, 0.0, 0.3839], ["C", 0.6667, 0.1667, 0.3839], ["C", 0.8333, 0.5, 0.3839], ["C", 0.0, 0.8333, 0.3839], ["C", 0.0, 0.3333, 0.3839], ["H", 0.1667, 0.6667, 0.3593], ["H", 0.3333, 0.0, 0.3593], ["H", 0.1667, 0.1667, 0.3593], ["H", 0.3333, 0.5, 0.3593], ["H", 0.5, 0.8333, 0.3593], ["H", 0.5, 0.3333, 0.3593], ["H", 0.6667, 0.6667, 0.3593], ["H", 0.8333, 0.0, 0.3593], ["H", 0.6667, 0.1667, 0.3593], ["H", 0.8333, 0.5, 0.3593], ["H", 0.0, 0.8333, 0.3593], ["H", 0.0, 0.3333, 0.3593], ["Si", 0.0077, 0.5003, 0.0009], ["Si", 0.1682, 0.8338, 0.9998], ["Si", 0.0019, 0.9977, 0.9997], ["Si", 0.165, 0.3281, 0.0], ["Si", 0.337, 0.6692, 0.0015], ["Si", 0.3371, 0.1683, 0.998], ["Si", 0.4958, 0.4976, 0.9991], ["Si", 0.6654, 0.8354, 0.9989], ["Si", 0.5, 0.001, 0.0005], ["Si", 0.6706, 0.3341, 0.0013], ["Si", 0.8349, 0.6636, 0.9982], ["Si", 0.8362, 0.1653, 1.0], ["C", 0.1704, 0.6693, 0.0149], ["C", 0.3343, 0.0012, 0.0141], ["C", 0.1688, 0.1642, 0.0142], ["C", 0.3317, 0.4985, 0.0143], ["C", 0.5019, 0.8357, 0.0151], ["C", 0.5025, 0.3346, 0.0138], ["C", 0.6665, 0.666, 0.0117], ["C", 0.8349, 0.9978, 0.0139], ["C", 0.6686, 0.1661, 0.0143], ["C", 0.8374, 0.5001, 0.0144], ["C", 0.9994, 0.8307, 0.0137], ["C", 0.0013, 0.3313, 0.0149], ["Si", 0.1673, 0.6674, 0.058], ["Si", 0.3332, 0.0004, 0.0575], ["Si", 0.1672, 0.1659, 0.0575], ["Si", 0.3326, 0.4993, 0.0578], ["Si", 0.5004, 0.834, 0.0581], ["Si", 0.4999, 0.3333, 0.0575], ["Si", 0.6667, 0.6665, 0.0568], ["Si", 0.8336, 0.9993, 0.0575], ["Si", 0.667, 0.1664, 0.0578], ["Si", 0.8341, 0.5002, 0.0578], ["Si", 0.9995, 0.8327, 0.0574], ["Si", 0.0002, 0.3327, 0.0579], ["C", 0.1667, 0.5, 0.0722], ["C", 0.3333, 0.8333, 0.0722], ["C", 0.1667, 1.0, 0.0722], ["C", 0.3333, 0.3333, 0.0722], ["C", 0.5, 0.6667, 0.0722], ["C", 0.5, 0.1667, 0.0722], ["C", 0.6667, 0.5, 0.0722], ["C", 0.8333, 0.8333, 0.0722], ["C", 0.6667, 1.0, 0.0722], ["C", 0.8333, 0.3333, 0.0722], ["C", 0.0, 0.6667, 0.0722], ["C", 0.0, 0.1667, 0.0722], ["Si", 0.1667, 0.5, 0.1157], ["Si", 0.3333, 0.8333, 0.1157], ["Si", 0.1667, 1.0, 0.1157], ["Si", 0.3333, 0.3333, 0.1157], ["Si", 0.5, 0.6667, 0.1157], ["Si", 0.5, 0.1667, 0.1157], ["Si", 0.6667, 0.5, 0.1157], ["Si", 0.8333, 0.8333, 0.1157], ["Si", 0.6667, 1.0, 0.1157], ["Si", 0.8333, 0.3333, 0.1157], ["Si", 0.0, 0.6667, 0.1157], ["Si", 0.0, 0.1667, 0.1157], ["C", 0.1667, 0.6667, 0.1302], ["C", 0.3333, 0.0, 0.1302], ["C", 0.1667, 0.1667, 0.1302], ["C", 0.3333, 0.5, 0.1302], ["C", 0.5, 0.8333, 0.1302], ["C", 0.5, 0.3333, 0.1302], ["C", 0.6667, 0.6667, 0.1302], ["C", 0.8333, 0.0, 0.1302], ["C", 0.6667, 0.1667, 0.1302], ["C", 0.8333, 0.5, 0.1302], ["C", 0.0, 0.8333, 0.1302], ["C", 0.0, 0.3333, 0.1302], ["Si", 0.1667, 0.6667, 0.1736], ["Si", 0.3333, 0.0, 0.1736], ["Si", 0.1667, 0.1667, 0.1736], ["Si", 0.3333, 0.5, 0.1736], ["Si", 0.5, 0.8333, 0.1736], ["Si", 0.5, 0.3333, 0.1736], ["Si", 0.6667, 0.6667, 0.1736], ["Si", 0.8333, 0.0, 0.1736], ["Si", 0.6667, 0.1667, 0.1736], ["Si", 0.8333, 0.5, 0.1736], ["Si", 0.0, 0.8333, 0.1736], ["Si", 0.0, 0.3333, 0.1736], ["C", 1.0, 0.5, 0.1879], ["C", 0.1667, 0.8333, 0.1879], ["C", 0.0, 0.0, 0.1879], ["C", 0.1667, 0.3333, 0.1879], ["C", 0.3333, 0.6667, 0.1879], ["C", 0.3333, 0.1667, 0.1879], ["C", 0.5, 0.5, 0.1879], ["C", 0.6667, 0.8333, 0.1879], ["C", 0.5, 1.0, 0.1879], ["C", 0.6667, 0.3333, 0.1879], ["C", 0.8333, 0.6667, 0.1879], ["C", 0.8333, 0.1667, 0.1879], ["Si", 1.0, 0.5, 0.2315], ["Si", 0.1667, 0.8333, 0.2315], ["Si", 0.0, 0.0, 0.2315], ["Si", 0.1667, 0.3333, 0.2315], ["Si", 0.3333, 0.6667, 0.2315], ["Si", 0.3333, 0.1667, 0.2315], ["Si", 0.5, 0.5, 0.2315], ["Si", 0.6667, 0.8333, 0.2315], ["Si", 0.5, 1.0, 0.2315], ["Si", 0.6667, 0.3333, 0.2315], ["Si", 0.8333, 0.6667, 0.2315], ["Si", 0.8333, 0.1667, 0.2315], ["C", 0.1667, 0.6667, 0.246], ["C", 0.3333, 0.0, 0.246], ["C", 0.1667, 0.1667, 0.246], ["C", 0.3333, 0.5, 0.246], ["C", 0.5, 0.8333, 0.246], ["C", 0.5, 0.3333, 0.246], ["C", 0.6667, 0.6667, 0.246], ["C", 0.8333, 0.0, 0.246], ["C", 0.6667, 0.1667, 0.246], ["C", 0.8333, 0.5, 0.246], ["C", 0.0, 0.8333, 0.246], ["C", 0.0, 0.3333, 0.246], ["H", 0.1667, 0.6667, 0.2706], ["H", 0.3333, 0.0, 0.2706], ["H", 0.1667, 0.1667, 0.2706], ["H", 0.3333, 0.5, 0.2706], ["H", 0.5, 0.8333, 0.2706], ["H", 0.5, 0.3333, 0.2706], ["H", 0.6667, 0.6667, 0.2706], ["H", 0.8333, 0.0, 0.2706], ["H", 0.6667, 0.1667, 0.2706], ["H", 0.8333, 0.5, 0.2706], ["H", 0.0, 0.8333, 0.2706], ["H", 0.0, 0.3333, 0.2706], ["O", 0.3331, 0.786, 0.9141], ["O", 0.3192, 0.9664, 0.7198], ["O", 0.6499, 0.8483, 0.9617], ["N", 0.6209, 0.0492, 0.9096], ["O", 0.3523, 0.7206, 0.793], ["O", 0.7012, 0.996, 0.8511], ["O", 0.3481, 0.683, 0.9638], ["Ta", 0.3234, 0.576, 0.7662], ["Hf", 0.6454, 0.4196, 0.8677], ["O", 0.677, 0.3169, 0.6679], ["Ta", 0.7394, 0.1714, 0.8759], ["O", 0.8631, 0.216, 0.781], ["Hf", 0.4022, 0.1066, 0.7608], ["O", 0.0095, 0.998, 0.9611], ["O", 0.7704, 0.6375, 0.7742], ["N", 0.9115, 0.2665, 0.8425], ["O", 0.1131, 0.4555, 0.7745], ["N", 0.3512, 0.6315, 0.7193], ["O", 0.8739, 0.8889, 0.825], ["O", 0.8439, 0.6643, 0.6665], ["O", 0.7237, 0.3416, 0.905], ["Hf", 0.0947, 0.9735, 0.8063], ["O", 0.803, 0.4149, 0.7822], ["Ta", 0.658, 0.0382, 0.7542], ["N", 0.347, 0.1746, 0.9578], ["O", 0.1596, 0.3094, 0.9624], ["N", 0.5335, 0.8953, 0.7256], ["O", 0.1635, 0.1697, 0.9139], ["Hf", 0.5758, 0.6926, 0.7111], ["O", 0.828, 0.4956, 0.7179], ["Hf", 0.7866, 0.2876, 0.7019], ["N", 0.0686, 0.1467, 0.7916], ["O", 0.3209, 0.1915, 0.7272], ["O", 0.8457, 0.1599, 0.9628], ["O", 0.7745, 0.8367, 0.7257], ["O", 0.1872, 0.3611, 0.6678], ["N", 0.2687, 0.1156, 0.8321], ["Hf", 0.5329, 0.1812, 0.9314], ["O", 0.3131, 0.6684, 0.6657], ["Hf", 0.6929, 0.7456, 0.7946], ["Hf", 0.9884, 0.663, 0.8648], ["N", 0.3092, 0.1744, 0.6705], ["N", 0.675, 0.8369, 0.6719], ["O", 0.5375, 0.6653, 0.7605], ["N", 0.2442, 0.4687, 0.9112], ["O", 0.7818, 0.6499, 0.8779], ["O", 0.5746, 0.7617, 0.9011], ["O", 0.2254, 0.3724, 0.7252], ["Ta", 0.361, 0.3439, 0.6986], ["O", 0.4836, 0.5037, 0.668], ["O", 0.478, 0.97, 0.6676], ["Hf", 0.03, 0.2348, 0.7513], ["O", 0.5069, 0.4238, 0.8386], ["O", 0.8394, 0.6458, 0.9605], ["O", 0.5114, 0.0281, 0.7861], ["Hf", 0.172, 0.9867, 0.9325], ["O", 0.8697, 0.9716, 0.8998], ["Hf", 0.9481, 0.4195, 0.8082], ["Ta", 0.1925, 0.5986, 0.9306], ["O", 0.4895, 0.3, 0.7792], ["O", 0.5003, 0.0082, 0.9622], ["O", 0.5365, 0.4738, 0.7209], ["O", 0.0139, 0.8278, 0.7199], ["Ta", 0.9776, 0.6709, 0.6968], ["N", 0.0316, 0.5661, 0.9023], ["O", 0.4833, 0.3583, 0.9058], ["Ta", 0.3642, 0.8324, 0.6993], ["O", 0.626, 0.2086, 0.7358], ["O", 0.1684, 0.8416, 0.9621], ["O", 0.3578, 0.0633, 0.9048], ["N", 0.6981, 0.9372, 0.7868], ["O", 0.8282, 0.4891, 0.842], ["Ta", 0.1741, 0.0099, 0.7003], ["O", 0.5786, 0.7281, 0.8325], ["O", 0.9288, 0.2594, 0.9009], ["O", 0.6812, 0.3355, 0.963], ["Hf", 0.0907, 0.4123, 0.8721], ["N", 0.158, 0.8448, 0.6705], ["Ta", 0.1701, 0.4993, 0.6971], ["Hf", 0.8641, 0.4986, 0.9375], ["O", 0.1002, 0.861, 0.8931], ["O", 0.9972, 0.9944, 0.6671], ["Hf", 0.7346, 0.817, 0.8724], ["O", 0.0487, 0.0873, 0.7187], ["Hf", 0.277, 0.9748, 0.8636], ["Ta", 0.3242, 0.3142, 0.8213], ["O", 0.4653, 0.4803, 0.9616], ["O", 0.1035, 0.8242, 0.8351], ["Hf", 0.6765, 0.4438, 0.7564], ["O", 0.2044, 0.9661, 0.7723], ["N", 0.0262, 0.505, 0.9616], ["O", 0.1506, 0.6689, 0.7126], ["O", 0.0049, 0.5054, 0.6676], ["Hf", 0.8757, 0.0913, 0.8148], ["Ta", 0.5254, 0.8618, 0.9302], ["Hf", 0.5081, 0.877, 0.8192], ["O", 0.3945, 0.8941, 0.8511], ["Hf", 0.964, 0.1322, 0.9311], ["O", 0.6081, 0.2147, 0.8563], ["Ta", 0.8451, 0.9879, 0.6968], ["Ta", 0.3318, 0.3518, 0.931], ["N", 0.824, 0.1186, 0.7257], ["O", 0.22, 0.3588, 0.8483], ["O", 0.8341, 0.1602, 0.6683], ["O", 0.3382, 0.4291, 0.7864], ["O", 0.9968, 0.3787, 0.7182], ["O", 0.0947, 0.5595, 0.8421]]}, "definitions": "The barrier for holes is the channel's valence edge less the insulator's, and that for electrons is the insulator's conduction edge less the channel's. By our own rule, the glass's valence edge passes over one filled level for every 20 anions, which in oxides usually puts it 0.2 to 0.7 eV under the highest, and with nitrogen can put it further. Its conduction edge passes over up to as many empty levels that are spread over fewer than ten atoms.", "run_times": ["r²SCAN and HSE06 on the channel's crystal (8 atoms): 8 s on 16 vCPUs (Intel Xeon).", "melt, quench and vibrations of the glass with PET-MAD, 6 runs (105 atoms): 823 to 2,530 s each on 4 vCPUs (AMD EPYC, Intel Xeon).", "r²SCAN relaxation of the glass in the DFT code, 6 runs (105 atoms): 211 to 1,931 s each on 16 vCPUs (AMD EPYC, Intel Xeon).", "levels of the glass in the DFT code, once with HSE06 and twice with dielectric-dependent PBE0, 6 runs (105 atoms): 334 to 1,585 s each on 16 vCPUs (AMD EPYC, Intel Xeon).", "melt and quench of the insulator on the channel with PET-MAD, 10 runs (275 atoms): 634 to 3,030 s each on 16 vCPUs (AMD EPYC, Intel Xeon).", "r²SCAN relaxation of the stack in the DFT code, 10 runs (371 atoms): 247 to 901 s each on 16 vCPUs (AMD EPYC, Intel Xeon)."]}